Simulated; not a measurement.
{"formula": "Li2MoO3(TeO3)", "space_group": "P2_1/c", "property": "Bader charges", "method": {"name": "r²SCAN, with Bader's analysis of the density", "program": "our DFT code", "known_error": "In our tests on over 100 crystals, our DFT code's and VASP's mean charges of an element differed by 0.01 e in the median, and by about 0.3 e at most, in perchlorates, where our DFT code's match a calculation with all the electrons."}, "notes": ["Sites are numbered by element in the order of the structure's list, and are given only where an element's atoms differ by 0.05 e or more.", "A Bader charge is not an oxidation state: in a salt it's usually smaller, and in an alloy it also counts how the atoms share the space.", "Our own script averages the atoms' charges, and gives any maximum of the density on a bond between two like atoms of a non-metal or metalloid to those atoms.", "The values leave out spin–orbit coupling.", "The remaining notes are on the crystal's structure and ground state.", "In a wide-gap oxide of Ti, V, Nb, Ta, Mo or W, the gap in r²SCAN is typically 0 to 15% below the measured edge of absorption, by our tests."], "structure": {"cell": {"a": 5.378, "b": 13.071, "c": 8.437, "beta": 124.49}, "sites": [["Li", "4e", 0.0335, 0.0685, 0.2348], ["Li", "4e", 0.2606, 0.1458, 0.0169], ["Mo", "4e", 0.4736, 0.0892, 0.7545], ["Te", "4e", 0.1845, 0.7081, 0.9351], ["O", "4e", 0.1661, 0.055, 0.7675], ["O", "4e", 0.1943, 0.691, 0.71], ["O", "4e", 0.2179, 0.2495, 0.6908], ["O", "4e", 0.3025, 0.0209, 0.1627], ["O", "4e", 0.3107, 0.091, 0.5078], ["O", "4e", 0.3329, 0.6553, 0.4652]], "relaxed_in": "r²SCAN", "starting_structure": "a measured one from the Crystallography Open Database"}, "values": {"mean_charges_e": {"Li": 0.91, "Mo": 2.79, "Te": 2.39, "O": -1.17}, "charges_of_unlike_sites_e": {"O1": -1.09, "O2": -1.26, "O3": -1.29, "O4": -1.06, "O5": -1.02, "O6": -1.29}, "mean_basin_volumes_Å3": {"Li": 3.2, "Mo": 9.2, "Te": 17.7, "O": 14.8}}, "ground_state": {"method": "r²SCAN", "program": "our DFT code", "energy_above_hull_meV_per_atom": 10, "magnetic_order": "none"}, "run_times": {"this_property": ["Our DFT code, r²SCAN single point with Bader charges (40 atoms, 80 k-points): 26 s on 16 vCPUs (AMD EPYC)."]}}